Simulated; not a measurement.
{"material": "A free film of wurtzite (P6₃mc) AlN with (10-10) faces, 6 layers of cations thick, in a 2×1 cell, at its crystal's own lattice, with 2 × (H2O taken up) on each face of the cell", "series": ["A free film of a compound in the phase wurtzite (P6₃mc) with (10-10) faces, 6 layers of cations thick, in a 2×1 cell, at its crystal's own lattice, with 2 × (H2O taken up) on each face of the cell. What changes is the compound.", "A free film of wurtzite (P6₃mc) AlN with (10-10) faces, 6 layers of cations thick, in a 2×1 cell, at its crystal's own lattice, with n × (H2O taken up) on each face of the cell. What changes is the number n.", "A free film of wurtzite (P6₃mc) AlN with (10-10) faces, 6 layers of cations thick, in a 2×1 cell, at its crystal's own lattice, with both faces ended alike. What changes is the ending."], "method": "Plane-wave PAW DFT in VASP 6.6.1, with static nuclei and a 600 eV cutoff, on a neutral periodic film of Al24N24H8O4 with 14 Å of vacuum and a dipole correction. It was cut from the crystal's r²SCAN+rVV10 structure (indexed on a cell of 3.102, 3.102 and 4.970 Å at 90.0°, 90.0° and 120.0°), with a face of 6.203 × 4.970 Å at 90.0°. Energies are on a 2×2 k-mesh that is shifted off Γ. Levels are on a 2×4 one with Γ, which can miss a band's edge, and so are HSE06's energies, as differences from r²SCAN+rVV10's. One-shot HSE06 is HSE06's energy and levels on r²SCAN+rVV10's orbitals, without self-consistency. There is no vibrational energy, substrate or electrode. The learned potential PET-MAD, with an electrostatic term of ours, relaxed 879 arrangements of a face on 2 cuts of the crystal, with the inside held, and then 55 whole films. It also relaxed 7 starts made from the forms that like films take at another thickness or strain, in a smaller cell or in a like compound. With steps from PET-MAD, r²SCAN+rVV10 relaxed 7 structures, and this is the lowest that keeps the phase. The others ended +0.00, +0.62, +0.64, +0.90, +0.91 and +0.91 eV from it. No larger cell was searched, and no other phase unless this film or a like one fell into it. Its cations were cut only as they can be in the face's smallest cell. Every atom was free, with no symmetry. The other functionals' values are single points on that structure and on its crystal's. By our own marks, a film keeps its phase if at most a twentieth of its middle layers' bonds break, as few are new, and as vectors they lie within 0.28 Å of the crystal's on average. A bond that moves by over 1.2 Å counts as broken.", "known_errors": ["r²SCAN+rVV10's adsorption energies of water, with no vibrations, against 10 heats measured on oxides' powders: 39% off on average (our mark is 25%), and 10 are too large in size; the changes between them are 59% off (mark 50%), and 26 of 33 go the right way. This missed our marks.", "r²SCAN+rVV10's adsorption energies of water and ammonia, with no vibrations, against 6 from thermal desorption off single faces of TiO2 and MgO: 24% off on average (our mark is 25%), and 5 are too large in size; the changes between them are 40% off (mark 50%), and 6 of 6 go the right way. This met our marks.", "r²SCAN+rVV10's surface energies with water, against 7 measured on powders: 62% off on average (our mark is 25%), and 0 are too large in size; the changes between them are 92% off (mark 50%), and 13 of 17 go the right way. This missed our marks.", "The crystals' ionisation energies in HSE06, one-shot or self-consistent, against 9 from photoemission on oxides and GaN: 7% off on average (our mark is 10%), and 3 are too large in size; the changes between them are 71% off (mark 50%), and 24 of 27 go the right way. This missed our marks.", "A search with twice the effort, from another seed, found a lower form, by over 0.02 J/m², in 3 of 34 films with an ending or moved ions that keep their phase. The largest gain was 0.09 J/m², or 8% of their mean surface energy.", "The records give the forms so found, but a film with no such start may have missed as much.", "With hydrogen on the faces, the levels depend on which of several nearly tied arrangements is lowest. In 33 of our first 94 watered films with several forms, those within 0.1 eV of each other differed by over 0.5 eV in the vacuum's step, and by up to 1.9 eV, or 30% of an ionisation energy.", "In PBEsol, Quantum ESPRESSO's energies for each area differ from VASP's by 1.1% on average, in 82 of our bare films.", "On average over the 39 of our bare AlN films that had both, one-shot HSE06 differs from self-consistent HSE06 by 0.2% in the energy for each area, +0.12 eV (+1.9%) in the ionisation energy and +0.01 eV (+0.3%) in the gap."], "doubts": ["Some of these results are doubtful; see the notes after them."], "thickness_at_the_crystal's_density_nm": 1.61, "r²SCAN+rVV10_phase": "Of the 48 bonds that its middle has as cut, it has broken 0, and it has made 0 new. As vectors they lie 0.00 Å from the crystal's. The coordination there is 4.0. So it keeps its phase.", "energies": {"about": "The film's energy over that of its crystal and the gases, for the area of its two faces, so it's their mean. The cell takes up 4 H2O, as free molecules at 0 K.", "surface_energy_J_per_m2": {"r²SCAN+rVV10": -1.134, "r²SCAN": -1.214, "PBEsol": -1.053, "LDA": -1.275, "one-shot HSE06": -1.042}, "the_compound's_usual_phase": "wurtzite (P6₃mc)", "the_film's_energy_over_that_phase's_crystal_and_the_gases_meV_per_cation": {"r²SCAN+rVV10": -181.8, "r²SCAN": -194.6, "PBEsol": -168.9, "LDA": -204.5, "one-shot HSE06": -167.0}, "coverage": "6.49 × (H2O taken up) per nm²", "energy_of_the_change_from_the_bare_film_eV": {"for": "each (H2O taken up)", "r²SCAN+rVV10": -3.634, "r²SCAN": -3.523, "PBEsol": -3.279, "LDA": -3.598, "one-shot HSE06": -3.278, "methods_agree_on_the_sign": "yes"}}, "r²SCAN+rVV10_stress": {"about": "The film's stress beyond its crystal's, as the mean of its two faces. It's positive where a face would shrink, and x is along the cell's first axis.", "surface_stress_N_per_m": {"xx": -0.55, "yy": 1.23, "xy": 0.0}}, "r²SCAN+rVV10_polarisation": {"cations'_mean_shift_against_the_anions_along_x_y_and_the_normal_A": {"in_the_crystal": [0.0, 0.588, 0.0], "in_the_film's_middle": [0.0, 0.588, 0.0]}, "about_that_shift": "The film's is the crystal's, plus the mean change in each middle cation's offset from the centre of the 5 anions that are its nearest in the unstrained crystal.", "that_shift_in_the_middle_along_the_crystal's_as_percent_of_it": 100}, "levels_eV": {"the_top's_vacuum_over_the_bottom's": {"r²SCAN+rVV10": 0.0, "r²SCAN": 0.0, "PBEsol": 0.0, "LDA": 0.0}, "about_the_edges": "Against the vacuum beside each face. The film's own edges are its last filled and first empty levels, wherever in the film they lie. The crystal's edges are those of the bulk, placed by the mean potential at the middle layers' cations, so they leave out surface states and confinement.", "the_film's_own_edges": {"r²SCAN+rVV10": {"top": {"ionisation_energy": 3.98, "electron_affinity": 0.43}, "bottom": {"ionisation_energy": 3.98, "electron_affinity": 0.43}, "gap": 3.55}, "one-shot HSE06": {"top": {"ionisation_energy": 4.55, "electron_affinity": 0.56}, "bottom": {"ionisation_energy": 4.55, "electron_affinity": 0.56}, "gap": 3.99}}, "the_crystal's_edges": {"r²SCAN+rVV10": {"top": {"ionisation_energy": 3.94, "electron_affinity": -0.97}, "bottom": {"ionisation_energy": 3.94, "electron_affinity": -0.97}, "gap": 4.92}, "one-shot HSE06": {"top": {"ionisation_energy": 4.51, "electron_affinity": -1.09}, "bottom": {"ionisation_energy": 4.51, "electron_affinity": -1.09}, "gap": 5.6}}, "change_in_the_crystal's_ionisation_energy_from_the_bare_film_as_the_faces'_mean": {"r²SCAN+rVV10": -2.31, "one-shot HSE06": -2.3, "methods_agree_on_the_sign": "yes"}}, "r²SCAN+rVV10_structure": {"about": "Coordinations are Hoppe's effective ones, with their weighted bond lengths. An anion's charge is Bader's, with its hydrogens'. A face's anions are those down to 1.2 Å under its outer layer of cations.", "space_group_within_0.05_A": "Pmn2_1", "its_cut_leaves_two_like_faces": true, "the_crystal": {"coordination": 4.0, "bond_A": 1.888, "bader_charge_e": 2.42, "anions": ["4 N on 4 cations at 1.89 Å, -2.42 e"]}, "layers_of_cations_from_the_top": {"coordination": [3.9, 4.0, 4.0, 4.0, 4.0, 3.9], "bond_A": [1.845, 1.89, 1.888, 1.888, 1.89, 1.845], "bader_charge_e": [2.43, 2.42, 2.42, 2.42, 2.42, 2.43]}, "each_face's_anions_and_any_foreign_ones_inside": {"top": ["2 N on 4 cations at 1.89 Å, -2.41 e", "2 NH2 on 2 cations at 1.92 Å, -0.82 e", "2 O on 2 cations at 1.73 Å, -1.64 e"], "bottom": ["2 N on 4 cations at 1.89 Å, -2.41 e", "2 NH2 on 2 cations at 1.92 Å, -0.82 e", "2 O on 2 cations at 1.73 Å, -1.64 e"]}, "cell_A": [[6.203, 0.0, 0.0], [0.0, 4.97, 0.0], [0.0, 0.0, 32.9]], "fractional_positions": {"H": "0.7500 0.9391 0.7872; 0.2500 0.9391 0.7872; 0.7500 0.6820 0.7557; 0.2500 0.6820 0.7557; 0.4996 0.1823 0.2443; 0.9996 0.1823 0.2443; 0.4996 0.4393 0.2128; 0.9996 0.4393 0.2128", "N": "0.7500 0.8889 0.7572; 0.2500 0.8889 0.7572; 0.9998 0.8748 0.6775; 0.4998 0.8748 0.6775; 0.7498 0.3765 0.6496; 0.2498 0.3765 0.6496; 0.7497 0.8758 0.5953; 0.2497 0.8758 0.5953; 0.4997 0.3758 0.5680; 0.9997 0.3758 0.5680; 0.4996 0.8758 0.5136; 0.9996 0.8758 0.5136; 0.2496 0.3758 0.4864; 0.7496 0.3758 0.4864; 0.2495 0.8759 0.4320; 0.7495 0.8759 0.4320; 0.9995 0.3759 0.4047; 0.4995 0.3759 0.4047; 0.9995 0.8766 0.3504; 0.4995 0.8766 0.3504; 0.7495 0.3750 0.3225; 0.2495 0.3750 0.3225; 0.4996 0.3891 0.2428; 0.9996 0.3891 0.2428", "Al": "0.0000 0.0216 0.7295; 0.5000 0.0216 0.7295; 0.9999 0.4931 0.6777; 0.4999 0.4931 0.6777; 0.2498 0.9951 0.6496; 0.7498 0.9951 0.6496; 0.7497 0.4937 0.5953; 0.2497 0.4937 0.5953; 0.4997 0.9943 0.5680; 0.9997 0.9943 0.5680; 0.4996 0.4940 0.5136; 0.9996 0.4940 0.5136; 0.2496 0.9940 0.4864; 0.7496 0.9940 0.4864; 0.2494 0.4944 0.4320; 0.7494 0.4944 0.4320; 0.9995 0.9938 0.4047; 0.4995 0.9938 0.4047; 0.9995 0.4952 0.3504; 0.4995 0.4952 0.3504; 0.7494 0.9933 0.3223; 0.2494 0.9933 0.3223; 0.7496 0.5218 0.2705; 0.2496 0.5218 0.2705", "O": "0.4999 0.3669 0.7273; 0.9999 0.3669 0.7273; 0.7495 0.8671 0.2727; 0.2495 0.8672 0.2726"}}, "notes_on_the_results": {"doubts": ["The first empty level of the film lies so near the vacuum's that it may be a state of the vacuum.", "It lies on another cut of the crystal than the one that breaks the fewest bonds, on which it ended higher or left its phase. Its cut leaves part of a rumpled layer on each face, so each of its layers here joins parts of two. Like films may lie on either cut, and a difference between them can be mainly due to that.", "The bare film that its change counts from lies on another cut of the crystal, so that change includes rearranging the film from one cut to the other."]}, "run_times": ["a crystal's r²SCAN+rVV10 relaxation in VASP, with steps from PET-MAD (4 atoms): 162 s on 8 vCPUs (AMD EPYC).", "a search of the faces with the learned potential PET-MAD, 7 runs (24 to 60 atoms): 114 to 360 s each on 16 vCPUs (AMD EPYC, Intel Xeon).", "a film's r²SCAN+rVV10 relaxation in VASP, with steps from PET-MAD, 8 runs (24 to 60 atoms): 207 to 1,410 s each on 16 vCPUs (AMD EPYC, Intel Xeon).", "relaxations with the learned potential PET-MAD, 7 runs (24 to 60 atoms): 24 to 32 s each on 8 vCPUs (AMD EPYC, Intel Xeon).", "a film's single points in VASP, in r²SCAN+rVV10, r²SCAN, PBEsol and the LDA, with Bader's charges by critic2, 2 runs (24 to 60 atoms): 264 to 618 s each on 16 vCPUs (AMD EPYC, Intel Xeon).", "a film's one-shot HSE06 single point in VASP, after one in r²SCAN+rVV10, 2 runs (24 to 60 atoms): 206 to 519 s each on 16 vCPUs (AMD EPYC).", "a crystal's single points in VASP, in r²SCAN+rVV10, r²SCAN, PBEsol and the LDA, with Bader's charges by critic2, 3 runs (4 to 8 atoms): 93 to 229 s each on 8 vCPUs (AMD EPYC).", "a crystal's one-shot HSE06 single point in VASP, after one in r²SCAN+rVV10, 3 runs (4 to 8 atoms): 56 to 110 s each on 8 vCPUs (AMD EPYC).", "a film's HSE06 single point in VASP, after one in r²SCAN+rVV10 (24 atoms): 991 s on 32 vCPUs (AMD EPYC).", "a crystal's HSE06 single point in VASP, after one in r²SCAN+rVV10 (4 atoms): 214 s on 16 vCPUs (AMD EPYC).", "a molecule's r²SCAN+rVV10 relaxation in VASP, and its single points in the other functionals (3 atoms): 457 s on 16 vCPUs (AMD EPYC)."]}